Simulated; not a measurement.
{"formula": "BaMgRu2O8", "space_group": "P-3", "property": "altermagnetism and spin splitting", "method": {"name": "r²SCAN", "program": "dft", "known_error": "Its classing of a given order agreed with a second analysis for all 137 antiferromagnets in our tests, so it is as sure as the calculated order and structure."}, "notes": ["The remaining notes are on the crystal's structure and ground state.", "r²SCAN can choose the wrong magnetic order, or give one to a crystal that really has none."], "caution": "The crystal's structure or ground state is in some doubt; see the notes after the results.", "values": {"is_altermagnet": false, "largest_spin_moment_within_a_sphere_μB": 0.8}, "structure": {"cell": {"a": 5.39, "c": 7.398}, "sites": [["Ba", "1a", 0, 0, 0], ["Mg", "1b", 0, 0, 0.5], ["Ru", "2d", "1/3", "2/3", 0.2697], ["O", "2d", "1/3", "2/3", 0.0304], ["O", "6g", 0.0546, 0.3182, 0.3242]], "relaxed_in": "r²SCAN", "starting_structure": "a calculated one from the Alexandria database"}, "ground_state": {"method": "r²SCAN", "program": "dft", "energy_above_hull_meV_per_atom": 95, "magnetic_order": "antiferromagnetic"}, "notes_on_the_results": {"notes": ["In the calculated order, spins are parallel out to 4.61 Å, and opposed in all of the Ru–Ru pairs at 5.06 Å and in none at 5.39 Å. The real crystal's pattern can be another.", "It isn't an altermagnet, since a translation takes one spin's atoms to the other's, which makes the two spins' bands the same at every k-point. None of the orders that were searched is one.", "The remaining notes are on the crystal's structure and ground state.", "Without a U, the gap in r²SCAN of a compound with moments on an open d shell can be several times too narrow.", "The ground state leaves out spin–orbit coupling, which is strong on Ru, and can change or remove the moments, and with them the order and any gap."]}}